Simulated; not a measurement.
{"formula": "ZrAuGaSn", "space_group": "Pmmm", "property": "Bader charges", "method": {"name": "r²SCAN, with Bader's analysis of the density", "program": "our DFT code", "known_error": "In our tests on over 100 crystals, our DFT code's and VASP's mean charges of an element differed by 0.01 e in the median, and by about 0.3 e at most, in perchlorates, where our DFT code's match a calculation with all the electrons."}, "notes": ["A Bader charge is not an oxidation state: in a salt it's usually smaller, and in an alloy it also counts how the atoms share the space.", "Our own script averages the atoms' charges, and gives any maximum of the density on a bond between two like atoms of a non-metal or metalloid to those atoms.", "Electrons between the atoms, as in an electride, count as an atom's unless the density has a maximum there.", "The values leave out spin–orbit coupling.", "The remaining notes are on the crystal's structure and ground state.", "r²SCAN puts grey tin, the reference for Sn, about 0.1 eV per atom too far below white tin, the metal (against the real difference in Mehl et al., arXiv:2010.07168). So a metal's formation energy can be about 0.1 eV too high for each Sn atom, as our fit to measured intermetallics also finds, with a wide scatter. That changes its energy above the hull only where elemental Sn is a competing phase."], "structure": {"cell": {"a": 4.061, "b": 4.245, "c": 4.472}, "sites": [["Zr", "1a", 0, 0, 0], ["Au", "1g", 0, 0.5, 0.5], ["Ga", "1f", 0.5, 0.5, 0], ["Sn", "1d", 0.5, 0, 0.5]], "relaxed_in": "r²SCAN", "starting_structure": "a calculated one from the Alexandria database"}, "values": {"mean_charges_e": {"Zr": 1.4, "Au": -1.07, "Ga": -0.25, "Sn": -0.09}, "mean_basin_volumes_Å3": {"Zr": 15.1, "Au": 23.1, "Ga": 17.8, "Sn": 21.1}}, "ground_state": {"method": "r²SCAN", "program": "our DFT code", "energy_above_hull_meV_per_atom": 81, "magnetic_order": "none"}, "run_times": {"this_property": ["Our DFT code, r²SCAN single point with Bader charges (4 atoms, 2,560 k-points): 16 s on 4 vCPUs (AMD EPYC)."]}}